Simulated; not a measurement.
{"formula": "Li3V(PO4)2", "space_group": "P-1", "property": "band gap", "method": {"name": "HSE06, without phonons or spin–orbit coupling", "program": "dft", "known_error": "In our tests on seven magnetic oxides of Ti or V, HSE06's gap was 0.9 to 2.2 eV wider than the measured one."}, "notes": ["Whether the gap is direct is judged in the zone of the magnetic cell, which is twice as large as the crystal's primitive cell and folds its bands.", "Excitations within a partly filled d shell can absorb light far below this gap.", "The remaining notes are on the crystal's structure and ground state.", "The crystal's structure is within 0.1 Å of space group C2/m.", "r²SCAN+U can choose the wrong magnetic order, or give one to a crystal that really has none.", "With a U, an order of the d orbitals can distort a crystal far more than it really does."], "values": {"band_gap_eV": 3.44, "gap_type": "indirect, but nearly direct", "least_direct_gap_eV": 3.45, "sizes_of_the_largest_moments_within_atomic_spheres_μB": {"V": 1.55}}, "structure": {"cell": {"a": 4.859, "b": 4.876, "c": 6.167, "alpha": 89.98, "beta": 89.46, "gamma": 67.44}, "sites": [["Li", "1a", 0, 0, 0], ["Li", "2i", 0.329, 0.3232, 0.2278], ["V", "1b", 0, 0, 0.5], ["P", "2i", 0.3509, 0.3513, 0.7388], ["O", "2i", 0.2399, 0.6965, 0.7331], ["O", "2i", 0.2412, 0.2431, 0.533], ["O", "2i", 0.2464, 0.2449, 0.9396], ["O", "2i", 0.301, 0.7632, 0.2692]], "relaxed_in": "r²SCAN+U (U = 1 eV on V)", "starting_structure": "a calculated one from the Materials Project"}, "ground_state": {"method": "r²SCAN+U", "program": "dft", "energy_above_hull_meV_per_atom": 18, "band_gap_eV": 1.72, "magnetic_order": "antiferromagnetic"}, "notes_on_the_results": {"notes": ["The remaining notes are on the crystal's structure and ground state.", "The crystal's relaxation began in space group C2/m with 14 atoms in the primitive cell, and didn't keep that symmetry."]}, "run_times": {"this_property": ["HSE06 single point (28 atoms, 32 k-points, spin-polarised): 73 s on 16 vCPUs (Intel Xeon 6975P-C)."]}}